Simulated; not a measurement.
{"formula": "SnGe4Te4Se", "space_group": "R3m", "property": "spin–orbit splittings at the band edges", "method": {"name": "r²SCAN with spin–orbit coupling", "program": "dft", "known_error": "In our tests on 11 semiconductors with no atom heavier than tellurium, r²SCAN's split-off energies were typically 5% under the measured ones (in Carrier and Wei, arXiv:cond-mat/0403409), while its gaps are usually too narrow, and its spin splittings have had only one test against measurement (Sakano et al., arXiv:1205.3005)."}, "notes": ["The bands, and so the gap, were made self-consistent with spin–orbit coupling, with no atom moved.", "Coordinates of k are in the reciprocal axes of the conventional cell.", "The remaining notes are on the crystal's structure and ground state.", "Without spin–orbit coupling, a narrow gap in r²SCAN+rVV10 of a compound of Sb, Te, Hg or Tl can be too wide as well as too narrow."], "values": {"r²SCAN_gap_without_the_coupling_eV": 0.6, "r²SCAN_gap_with_the_coupling_eV": 0.48, "valence_top_at": "near k = (0.01, 0.15, 1.17)", "conduction_bottom_at": "near k = (0.49, 0.02, 0.5)", "valence_spin_splitting_meV": 130, "conduction_spin_splitting_meV": 53, "conduction_spin_splitting_coefficient_α_eV_Å": 1.2}, "structure": {"cell": {"a": 4.179, "c": 54.037}, "sites": [["Sn", "3a", 0, 0, 0], ["Ge", "3a", 0, 0, 0.1965], ["Ge", "3a", 0, 0, 0.3971], ["Ge", "3a", 0, 0, 0.5959], ["Ge", "3a", 0, 0, 0.7969], ["Te", "3a", 0, 0, 0.0909], ["Te", "3a", 0, 0, 0.2897], ["Te", "3a", 0, 0, 0.4907], ["Te", "3a", 0, 0, 0.8902], ["Se", "3a", 0, 0, 0.6934]], "relaxed_in": "r²SCAN+rVV10", "starting_structure": "a calculated one from the Materials Project"}, "ground_state": {"method": "r²SCAN+rVV10", "program": "dft", "energy_above_hull_meV_per_atom": 33, "magnetic_order": "none"}, "notes_on_the_results": {"notes": ["Without the coupling, neither edge is a threefold level that lies clear of the other bands, so no split-off energy is given.", "Spins at the valence edge: the band's two branches lie 130 meV apart. The edge is a valley away from the k-points at which time reversal makes them meet, so it has no linear coefficient. Of such points the band comes nearest to the edge at the zone-boundary point k = (0.5, 0, 0.5), 161 meV lower, near which its branches part by 2αk, with α of 1.62 eV Å along [0 1 0], 0.27 roughly along [2 1 0], and next to nothing at right angles to both.", "Spins at the conduction edge: the band's two branches lie 53 meV apart. The edge lies 0.023 Å⁻¹ from the zone-boundary point k = (0.5, 0, 0.5), where time reversal makes them meet, and 17 meV lower than the band there. Near that point they part by 2αk, with a linear coefficient α of 1.25 eV Å along [0 1 0], 0.89 roughly along [3 1 1], and next to nothing at right angles to both. The spins circle round the point at right angles to k, in Rashba's pattern. Their component along any one axis makes up at most 62% of their squared length, with each direction of k weighted by its splitting squared. The points that are equivalent to it, or nearly, have other axes, and over them all the share is 42%. Rashba's pattern makes up 88% of the spins' squared length, with the same weights."]}, "run_times": {"this_property": ["r²SCAN single point, 2 runs (10 atoms): 9 s (49 k-points) and 16 s (169 k-points) on 4 vCPUs (AMD EPYC).", "r²SCAN single point with band energies, 3 runs (10 atoms, 100 k-points): from 24 s (bands at 36 k-points) to 34 s (bands at 56 k-points) on 4 vCPUs (AMD EPYC), summing to 92 s.", "r²SCAN+SOC single point with band energies (10 atoms, 64 k-points, with a search for the band edges over many further k-points): 53 s on 16 vCPUs (AMD EPYC).", "Together these used 22 vCPU-minutes."]}}